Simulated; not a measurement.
{"formula": "CaH2P2O7", "space_group": "C2/c", "property": "point defect", "of": {"defect": "O vacancy", "site": ["O", "8f", 0.0918, 0.24, 0.6049]}, "method": {"name": "HSE06 supercell at one k-point, with the atoms held where r²SCAN left them after a search in PBEsol, and corrected for its size", "program": "VASP 6.6.1, with our DFT code for the band gap and the permittivities, and pydefect 0.10.1 for the correction", "known_error": "Seven anion vacancies' levels were 0.5 eV from measured ones on average."}, "notes": ["Only the nearest neighbours are listed, so longer bonds may be left out.", "The remaining notes are on the crystal's structure and ground state.", "The gap in r²SCAN is typically 20 to 30% too narrow, by our tests."], "caution": "Some of these results are doubtful; see the notes after them.", "values": {"host_band_gap_eV": 7.7, "stable_charges": [2, 0], "further_charges_may_be_stable": true, "transition_levels": [{"charges": "+2/0", "above_valence_band_eV": 3.02, "below_conduction_band_eV": 4.68}]}, "structure": {"cell": {"a": 7.355, "b": 8.094, "c": 9.81, "beta": 100.97}, "sites": [["Ca", "4a", 0, 0, 0], ["H", "8f", 0.2138, 0.293, 0.1509], ["P", "8f", 0.1643, 0.3849, 0.6907], ["O", "4e", 0, 0.5252, 0.25], ["O", "8f", 0.0918, 0.24, 0.6049], ["O", "8f", 0.1949, 0.1728, 0.174], ["O", "8f", 0.2433, 0.0206, 0.8755]], "relaxed_in": "r²SCAN", "starting_structure": "a calculated one from the Materials Project"}, "ground_state": {"method": "r²SCAN", "program": "our DFT code", "energy_above_hull_meV_per_atom": 0, "magnetic_order": "none"}, "notes_on_the_results": {"notes": ["Charges from +2 to 0 were calculated, in a supercell of 96 atoms whose images lie 10.9 Å apart. There, at one mean-value k-point, away from Γ, VASP relaxed eight defect structures with PBEsol, and then, with r²SCAN, the best at each charge that the defect held. A relaxation stops, often at its first step in the second functional, once it is predicted to gain under 4 meV more in the first or 8 meV in the second, and that gain is counted. One that runs out of steps may have up to 50 meV left. The size correction (after Kumagai and Oba) uses a static permittivity of 5.0 to 7.0 by axis. Of two sites it is on the one that is lowest at a charge of +2, by 1.97 eV in PBEsol. Its other charges were started only there, and on another site its levels may differ. Of the four sites that O has, only three were calculated.", "VASP then ran HSE06 on three of the defect's structures and on the perfect cell, with the atoms held. Those are the states that were stable in r²SCAN or might become so, and the hybrid hasn't tested any other charge. The valence-band top is the perfect cell's highest level, moved by r²SCAN's step from its k-point to the true top, and the gap of 7.7 eV is HSE06's by our DFT code.", "As the Fermi level rises through the gap, the defect's charge seems to go from +2 to 0. (+2/0) lies 3.02 eV above the valence-band top and 4.68 eV below the conduction-band bottom. It takes more than one electron at once (negative U), and there the charge +1 lies 0.69 eV higher. No negative state was found to be stable in the gap.", "Counting from the valence-band top, the study from r²SCAN's energies, in the same gap, has (+2/0) at 2.95 eV.", "At a charge of +2, one P atom nearby moves 1.1 Å away from the site, and then has 4 O at 1.49 to 1.68 Å. At a charge of 0, its nearest P (at first 1.48 Å away) moves about 0.2 Å inwards.", "It didn't settle on every site, so a lower one may have been missed. No run was made at a negative charge, since the search stops where PBEsol shows no level of the defect's own for more electrons, so such a state isn't ruled out.", "The study in r²SCAN has these doubts, which the hybrid hasn't tested. A separate search, for the crystal's neutral vacancies, which our DFT code relaxed from a learned potential's guesses, found this defect lower, with a formation energy at the valence-band top of 1.86 eV at a charge of 0, though perhaps on another site. So a stable charge or a level may be missing or wrong here.", "HSE06 often makes so wide a gap too narrow, by a few tenths of an eV or, in the widest, by over 2 eV, so levels may lie further from one edge or both than is given, and one just inside the true gap may be missed."]}, "run_times": {"this_property": ["Our DFT code, r²SCAN single point (24 atoms, 30 k-points): 14 s on 4 vCPUs (AMD EPYC).", "Our DFT code, HSE06 single point with band energies (24 atoms, 18 k-points, bands at 1 k-point): 42 s on 16 vCPUs (AMD EPYC).", "Our DFT code, r²SCAN single point with band energies (24 atoms, 75 k-points, bands at 4 k-points): 4 s on 16 vCPUs (AMD EPYC).", "Our DFT code, r²SCAN DFPT Γ-point phonons, permittivity and Born charges with their ground state (24 atoms, 30 k-points, further k-points of its own for the field's response): 35 s on 16 vCPUs (AMD EPYC).", "pydefect, finite-size charge corrections, 9 runs: 2 to 4 s each on 4 vCPUs, summing to 23 s.", "Its runs, timed or not, include those on the perfect crystal, and the semilocal search for the defect's structures."]}}